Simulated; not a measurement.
{"formula": "La2Ni3CuSi4", "space_group": "P-4m2", "property": "electric field gradients and quadrupole couplings", "method": {"name": "r²SCAN", "program": "our DFT code", "known_error": "In our tests on 74 crystals, 83 quadrupole couplings of various elements lay typically 10% from the measured ones, and within 25% four times in five, though small ones can be far off."}, "notes": ["The gradients are for atoms at rest. Vzz is the tensor's principal value of largest size. A coupling is the size of eQVzz/h, for the isotope's tabulated quadrupole moment Q (Stone, IAEA, INDC(NDS)-0833, 2021). A site's number counts its element's sites in the structure's order."], "caution": "Some of these results are doubtful; see the notes after them.", "structure": {"cell": {"a": 4.098, "c": 9.701}, "sites": [["La", "2g", 0, 0.5, 0.2519], ["Ni", "1a", 0, 0, 0], ["Ni", "2g", 0, 0.5, 0.6189], ["Cu", "1b", 0.5, 0.5, 0], ["Si", "1c", 0.5, 0.5, 0.5], ["Si", "1d", 0, 0, 0.5], ["Si", "2g", 0, 0.5, 0.8714]], "relaxed_in": "r²SCAN", "starting_structure": "a calculated one from the Alexandria database"}, "values": {"sites": {"La": {"Vzz_1e21_V_per_m2": 5.09, "asymmetry": 0.31, "isotope": "139La", "quadrupole_coupling_size_MHz": 25.3, "highest_NQR_line_MHz": 5.38}, "Ni1": {"Vzz_1e21_V_per_m2": -0.77, "asymmetry": 0.0, "isotope": "61Ni", "quadrupole_coupling_size_MHz": 3.02, "highest_NQR_line_MHz": 1.51}, "Ni2": {"Vzz_1e21_V_per_m2": -0.9, "asymmetry": 0.36, "isotope": "61Ni", "quadrupole_coupling_size_MHz": 3.52, "highest_NQR_line_MHz": 1.8}, "Cu": {"Vzz_1e21_V_per_m2": -0.31, "asymmetry": 0.0, "Vzz_axis": "along c", "isotope": "63Cu", "quadrupole_coupling_size_MHz": 1.63, "highest_NQR_line_MHz": 0.814}, "Si1": {"Vzz_1e21_V_per_m2": -3.96, "asymmetry": 0.0}, "Si2": {"Vzz_1e21_V_per_m2": -3.87, "asymmetry": 0.0}, "Si3": {"Vzz_1e21_V_per_m2": 1.08, "asymmetry": 0.63}}}, "ground_state": {"method": "r²SCAN", "program": "our DFT code", "energy_above_hull_meV_per_atom": 7, "magnetic_order": "none"}, "notes_on_the_results": {"notes": ["At Cu, a coarser mesh of k-points changes the gradient by 14%.", "By Löwdin's projections, Cu's d orbitals hold 9.66 electrons, and dxy + dx²−y² − (dxz + dyz)/2 − dz² is +0.02, with z along the axis of Vzz. These counts move charge from anions to cations, so they compare only between sites with like neighbours, and to about 0.03 electron. A positive imbalance makes Vzz more positive, but uneven p orbitals, which aren't counted, often outweigh it.", "The gradient at Ni1 and Ni2 is less sure than the known error says. In our repeats of gradients over 0.3 × 10²¹ V/m² that passed our other checks, our DFT code's and VASP's sizes differed by over a quarter at 17 of 48 sites of Ni and 12 of 44 of Ir, against 4% of all others.", "At La, Ni1, Ni2, Si1, Si2 and Si3, a coarser mesh of k-points may change the gradient by up to a quarter, or by 0.04 × 10²¹ V/m² where it is small."]}, "run_times": {"this_property": ["Our DFT code, r²SCAN single point with electric field gradients (10 atoms, 2,352 k-points): 32 s on 16 vCPUs (AMD EPYC).", "Our DFT code, r²SCAN single point with electric field gradients (10 atoms, 1,152 k-points): 73 s on 4 vCPUs (AMD EPYC).", "Our DFT code, r²SCAN single point (10 atoms, 576 k-points): 53 s on 4 vCPUs (AMD EPYC).", "Together these used 17 vCPU-minutes."]}}